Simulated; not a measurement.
{"formula": "CuAsF6", "space_group": "P-31c", "property": "band gap under pressure", "method": {"name": "r²SCAN, from cells of slightly less and more volume with the shape and atoms relaxed, at 0 K", "program": "dft", "known_error": "In our tests of r²SCAN on nine mostly stiff crystals without moments, the gap's dE/d ln V was on average 1.0 eV from the measured one and its dE/dP 7 meV per GPa, though a soft crystal's error per GPa can be many times that."}, "notes": ["The remaining notes are on the crystal's structure and ground state.", "r²SCAN puts Cu's and Ag's filled d levels too high, so such a compound's gap is typically 1 to 2 eV too narrow, and can close."], "caution": "Some of these results are doubtful; see the notes after them.", "values": {"gap_slope_with_pressure_meV_per_GPa": -15.4, "gap_slope_with_log_volume_eV": 0.33, "least_direct_gap_slope_with_log_volume_eV": 0.33, "hydrostatic_bulk_modulus_GPa": 21.7}, "structure": {"cell": {"a": 4.984, "c": 9.386}, "sites": [["Cu", "2c", "1/3", "2/3", 0.25], ["As", "2b", 0, 0, 0], ["F", "12i", 0.0217, 0.2992, 0.1092]], "relaxed_in": "r²SCAN", "starting_structure": "a calculated one from the Alexandria database"}, "ground_state": {"method": "r²SCAN", "program": "dft", "energy_above_hull_meV_per_atom": 96, "band_gap_eV": 0.15, "magnetic_order": "none"}, "notes_on_the_results": {"notes": ["With 1% less and more volume (steps of 0.01 in ln V), and the shape and atoms relaxed, the pressure changes by +0.22 and −0.21 GPa, which is a bulk modulus of 21.7 GPa. Each 1% of volume changes a by 0.43% and c by 0.14%.", "The r²SCAN gap changes by −4 meV when squeezed and by +3 meV when stretched, so dE/d ln V is 0.33 eV and dE/dP is −15.4 meV per GPa.", "The gap stays direct, so the least direct gap has nearly the same slope.", "A slope of under 1 eV in the volume is within the method's error, so even its sign is unsure."]}, "run_times": {"this_property": ["r²SCAN relaxation in a fixed cell, 5 runs (16 atoms, 256 k-points): from 6 s (1 step) to 28 s (4 steps) on 16 vCPUs, summing to 62 s.", "r²SCAN single point with band energies, 3 runs (16 atoms, bands at 72 k-points): from 5 s (150 k-points) to 6 s (144 k-points) on 16 vCPUs (AMD EPYC), summing to 16 s.", "Together these used 21 vCPU-minutes."]}}